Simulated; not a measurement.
{"formula": "Cs2PtCl6", "space_group": "Fm-3m", "property": "lattice thermal conductivity", "of": {"temperature_K": 600}, "method": {"name": "the phonons' Boltzmann equation with three-phonon, four-phonon and isotope scattering, and wave-like tunnelling between branches, on forces from r²SCAN+rVV10", "program": "The DFT code, phono3py 4.13 and FourPhonon 1.3, with our own scripts for the force constants", "known_error": "In our tests near 300 K, some in PBEsol, crystals that were too anharmonic for this method or had imaginary modes came out at 0.3 to 4 times the measured value."}, "notes": ["Wavevectors q are in the reciprocal axes of the conventional cell.", "The values leave out spin–orbit coupling.", "The remaining notes are on the crystal's structure and ground state.", "In our tests on compounds of Rh, Ir, Pd, Pt or Au with oxygen or a halogen, the gap in r²SCAN+rVV10 was typically 30 to 50% narrower than HSE06's, which may itself be too wide.", "With spin–orbit coupling a gap in r²SCAN+rVV10 is usually too narrow, so it needn't be nearer the real one than the gap without."], "caution": "Some of these results are doubtful; see the notes after them.", "values": {"conductivity_W_per_m_K": null}, "structure": {"cell": {"a": 10.134}, "sites": [["Cs", "8c", 0.25, 0.25, 0.25], ["Pt", "4a", 0, 0, 0], ["Cl", "24e", 0.2307, 0, 0]], "relaxed_in": "r²SCAN+rVV10", "starting_structure": "a measured one from the Crystallography Open Database"}, "ground_state": {"method": "r²SCAN+rVV10", "program": "dft", "energy_above_hull_meV_per_atom": 0, "magnetic_order": "none"}, "notes_on_the_results": {"notes": ["The conductivity isn't settled, since at 600 K the calculated widths of its phonons are on average 8.5% of their frequencies, and we trust this perturbation theory only up to 8%. Without four-phonon scattering, whose calculated rates are unsure once they are so high, the mean width would be 4.0%. The fitted force constants give no imaginary phonon.", "The solution itself came to 0.50 W/(m K), as a mean over directions. That and the figures below may be far off, and count as no values. In our tests, crystals that were too anharmonic mostly came out at 0.4 to 0.9 times their measured conductivities, but CuI at 4 times. The force constants were fitted to the forces in 56 randomly displaced supercells, with Born charges found by perturbation theory with r²SCAN.", "The heat capacity is 1.41 MJ/(m³ K). In displacements as large as classical thermal motion's, the cubic forces are 29% of the harmonic ones. The strongest bonds set that figure, which says little of a loosely held atom. Over all the modes, most of which carry little heat, the phonons' widths are on average 8.5% of their frequencies, and would be 4.0% without four-phonon scattering. Four-phonon collisions make 24% of the scattering of those that carry the heat.", "Half of the heat is carried by phonons below 31 cm⁻¹, and nine tenths below 53, in a spectrum that reaches 333 and whose widest gap runs from 188 to 306. Half is carried by free paths of over 6.4 nm, in modes that hold 1.6% of the heat capacity. Half is carried by phonons that are faster than 1.4 km/s, and half by those that live longer than 3.6 ps. These medians follow whichever modes still carry the heat, so more scattering can raise them.", "By frequency, in steps of 10 cm⁻¹ from zero, the shares of the heat are 7, 21, 20, 21, 18, 7 and 1%, with 4% above 70. By branch, counted from the lowest at each wavevector, the first 6 carry 27, 29, 33, 2, 3 and 1%, and the other 21 together 5%.", "These are the 8 modes with the largest shares of the heat on this mesh of 1,331 wavevectors, each with its number of equivalent wavevectors, its frequency, speed and lifetime, and their joint share: branch 3 at q = (1/11, 1/11, 1/11), ×8, 14 cm⁻¹, 2.6 km/s, 15 ps, 4.5%; branch 3 at q = (2/11, 0, 0), ×6, 14 cm⁻¹, 2.4 km/s, 22 ps, 3.9%; branch 3 at q = (3/11, 1/11, 1/11), ×24, 25 cm⁻¹, 2.4 km/s, 5.9 ps, 3.3%; branch 1 at q = (1/11, 1/11, 1/11), ×8, 7 cm⁻¹, 1.4 km/s, 32 ps, 2.6%; branch 2 at q = (1/11, 1/11, 1/11), ×8, 7 cm⁻¹, 1.4 km/s, 32 ps, 2.6%; branch 1 at q = (3/11, 1/11, 1/11), ×24, 14 cm⁻¹, 1.6 km/s, 11 ps, 2.5%; branch 3 at q = (2/11, 2/11, 0), ×12, 21 cm⁻¹, 2.4 km/s, 7.5 ps, 2.3%; branch 1 at q = (2/11, 2/11, 0), ×12, 11 cm⁻¹, 1.2 km/s, 28 ps, 2.2%. The modes nearest Γ also stand for the longer waves that the mesh misses, so their shares, and those of the lowest frequencies, depend on the mesh. The four-phonon rates are sampled at random, so the lifetime and share of a mode that is scattered mostly that way can be far off.", "It would be 40% higher without four-phonon scattering, the same with one isotope of each element, and 2% lower by relaxation times, which treat every collision as resisting the flow. Tunnelling between modes gives 22% of it, or 0.11 W/(m K), which is left out of the shares of the heat above. Our own correction for the longest sound waves, which phono3py's mesh samples poorly, gives 7% of the conductivity. In grains of 100 nm, whose walls scatter every phonon, it is 0.45 W/(m K), or 90% as much. That includes 0.11 W/(m K) of tunnelling, which was calculated again with the walls' scattering added to the modes' widths. Of the heat in those grains, tunnelling aside, half is carried below 32 cm⁻¹ and nine tenths below 54, and the lowest three branches carry 88%. Tunnelling isn't calculated again for the mean values without four-phonon scattering and with one isotope of each element, but is held at 0.11 W/(m K).", "By the fitted force constants, the lowest optical mode at Γ is 57 cm⁻¹, with 96% of its kinetic energy on Cs; and the lowest mode of the waves that double the cell, at L, is 30 cm⁻¹, moving the atoms mostly across the wavevector, with 35% of its kinetic energy on Cs, 33% on Pt and 32% on Cl. Under 40 cm⁻¹ the fit can be off by tens of cm⁻¹, and can hide a weak instability. A mode can be low because its atoms are heavy, so these shares needn't show which atom is held most loosely.", "At 600 K its phonons are strongly damped. Heat then also shifts their frequencies, which is left out, and can change the value by a third or more.", "A separate calculation of its harmonic spectrum, by frozen waves, found no imaginary mode at its own wavevectors."]}, "run_times": {"this_property": ["Drawing of randomly displaced supercells: 1 s on 4 vCPUs (AMD EPYC).", "r²SCAN+rVV10 single point, 40 runs: from 11 s (36 atoms, 2 k-points) to 23 s (45 atoms, 2 k-points) on 4 vCPUs (AMD EPYC), summing to 11 min.", "r²SCAN+rVV10 single point, 20 runs: from 8 s (27 atoms, 9 k-points) to 13 s (45 atoms, 2×2×2 k-mesh) on 16 vCPUs (AMD EPYC), summing to 3.2 min.", "r²SCAN DFPT permittivity and Born charges with their ground state (9 atoms, 4×4×4 k-mesh, further k-points of its own for the field's response): 19 s on 4 vCPUs (AMD EPYC).", "phono3py and FourPhonon, phonon Boltzmann transport with three-phonon scattering and randomly sampled four-phonon processes, after a fit of force constants to given forces (9 atoms, 1,331 three-phonon q-points): 60 s on 16 vCPUs (AMD EPYC).", "Together these used 1.9 vCPU-hours."]}}